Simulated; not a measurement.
{"formula": "SrCu2Ga", "space_group": "Pmmn", "property": "plasma frequency and Fermi velocity", "method": {"name": "r²SCAN", "program": "The DFT code and BoltzTraP2 26.3.1", "known_error": "In our tests on 28 metals, its plasma frequencies missed the measured ones by 13% in the median and were mostly too high, most of all in the magnets Fe and FeSn, at 1.7 and 2.6 times the measured."}, "notes": ["BoltzTraP2 interpolated the bands from 1408 irreducible k-points. The sums over the Fermi surface are at 300 K, without spin–orbit coupling. The plasma frequency is Drude's, unscreened. All electrons are taken to have one mean free path λ, which isn't calculated. Correlations that make electrons heavier are left out."], "values": {"plasma_frequency_eV": 4.61, "rms_fermi_velocity_1e5_m_per_s": 6.01, "resistivity_times_mean_free_path_1e-16_ohm_m2": 15.6, "lowest_plasma_frequency_eV": 1.95, "highest_plasma_frequency_eV": 5.54, "resistivity_times_mean_free_path_along_best_axis_1e-16_ohm_m2": 11.1, "resistivity_times_mean_free_path_along_worst_axis_1e-16_ohm_m2": 63.4}, "structure": {"origin_choice": 2, "cell": {"a": 4.243, "b": 6.664, "c": 5.828}, "sites": [["Sr", "2a", 0.25, 0.25, 0.1137], ["Cu", "4e", 0.25, 0.0599, 0.5927], ["Ga", "2b", 0.25, 0.75, 0.3525]], "relaxed_in": "r²SCAN", "starting_structure": "a calculated one from the Alexandria database"}, "ground_state": {"method": "r²SCAN", "program": "dft", "energy_above_hull_meV_per_atom": 16, "magnetic_order": "none"}, "notes_on_the_results": {"notes": ["The plasma frequency is 5.54 eV along a, 5.40 along b and 1.95 along c, with a root mean square of 4.61. On their own k-mesh, these sums have 0.46 states per eV and atom at the Fermi level.", "The resistivity times λ is 11.1 × 10⁻¹⁶ Ω m² along b, 11.6 along a and 63.4 along c, with a harmonic mean of 15.6.", "The remaining notes are on the crystal's structure and ground state.", "The crystal lies 16 meV per atom above another structure of this formula, a measured one (COD 1524375) in space group R-3m."]}, "run_times": {"this_property": ["r²SCAN single point with band energies (8 atoms, 280 k-points, bands at 96 k-points): 21 s on 4 vCPUs (AMD EPYC).", "r²SCAN single point with band energies, 7 runs (8 atoms, 280 k-points): from 9 s (bands at 216 k-points) to 17 s (bands at 704 k-points) on 16 vCPUs (AMD EPYC), summing to 87 s.", "BoltzTraP2, band interpolation and Boltzmann transport, 4 runs (8 atoms, 6 bands): from 5 s (528 irreducible k-points) to 13 s (1,408 irreducible k-points) on 4 vCPUs (AMD EPYC), summing to 31 s.", "Together these used 27 vCPU-minutes."]}}